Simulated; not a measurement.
{"formula": "Ag3VTe4", "space_group": "P-43m", "property": "second-order optical susceptibility", "method": {"name": "r²SCAN perturbation theory to third order, for the electrons at low frequency with the ions held, on the structure from r²SCAN+rVV10", "program": "The DFT code for the response for the crystal's structure, with our own scripts for the figures over directions", "known_error": "In our tests on CdTe, ZnGeP₂, GaAs and ZnO, whose gaps in r²SCAN are under 1.5 eV, the largest entries were 1.2, 1.2, 1.35 and 3.2 times those measured with infrared light (ZnO's by Zu et al., arXiv:2304.14532), and a smaller entry was far rougher."}, "notes": ["The response has local fields but no excitons, and keeps r²SCAN's own gap, which is about 0.7 eV on its k-mesh, though a mesh can miss the band edges.", "d is half of χ⁽²⁾, in Voigt's notation with x, y and z along a, b and c. Symmetry, and Kleinman's at low frequency, gives the entries that aren't listed, and all change sign in the inverted crystal.", "A powder's d is Kurtz and Perry's root mean square over orientations, which ignores phase matching. The largest d is a size, without its sign.", "A direction in square brackets is a lattice vector's.", "The values leave out spin–orbit coupling.", "The remaining notes are on the crystal's structure and ground state.", "r²SCAN+rVV10 puts Cu's and Ag's filled d levels too high, so such a compound's gap is typically 0.6 to 1.1 eV too narrow, and can close."], "values": {"powder_d_pm_per_V": 1.24, "largest_d_with_pump_and_harmonic_polarised_alike_pm_per_V": 1.7, "light_polarised_for_that_d": "along [111]", "d_pm_per_V": {"d14": -1.47}, "refractive_index": 2.869, "miller_ratio_pm_per_V": 0.003}, "structure": {"cell": {"a": 6.316}, "sites": [["Ag", "3c", 0, 0.5, 0.5], ["V", "1b", 0.5, 0.5, 0.5], ["Te", "4e", 0.2602, 0.2602, 0.2602]], "relaxed_in": "r²SCAN+rVV10", "starting_structure": "a calculated one, made by putting other elements into a structure from the Materials Project or the Crystallography Open Database and relaxing it with the learned potential PET-OMat"}, "ground_state": {"method": "r²SCAN+rVV10", "program": "dft", "energy_above_hull_meV_per_atom": 105, "magnetic_order": "none"}, "notes_on_the_results": {"notes": ["Miller's ratio is the powder's d over the cube of the mean linear susceptibility. The run bounds its own numerical error at 0.03 pm/V in an entry of d, which leaves out the errors of the cutoff and the PAW data.", "The structure was relaxed with older ones."]}, "run_times": {"this_property": ["r²SCAN DFPT Raman tensors and χ⁽²⁾ with their ground state (8 atoms, 4×4×4 k-mesh, further k-points of its own for the field's response): 91 s on 16 vCPUs (Intel Xeon)."]}}